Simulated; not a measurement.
{"formula": "ScPd4Zn5", "space_group": "P4/mmm", "property": "magnetic moments under pressure", "method": {"name": "r²SCAN, from cells of slightly less and more volume with the shape and atoms relaxed, at 0 K", "program": "dft", "known_error": "In our tests of r²SCAN on three strongly magnetic metals, the net moment's fall with pressure was within 12% of the measured one in two of them, but three times too small in YFe₂, and in 29 crystals whose d ln m/d ln V was 1 or more, another meta-GGA found no magnetic order in half, and typically differed by a factor of two in the rest."}, "caution": "Some of these results are doubtful; see the notes after them.", "structure": {"cell": {"a": 3.12, "c": 15.161}, "sites": [["Sc", "1a", 0, 0, 0], ["Pd", "2g", 0, 0, 0.2129], ["Pd", "2g", 0, 0, 0.4045], ["Zn", "1d", 0.5, 0.5, 0.5], ["Zn", "2h", 0.5, 0.5, 0.1215], ["Zn", "2h", 0.5, 0.5, 0.3085]], "relaxed_in": "r²SCAN", "starting_structure": "a calculated one from the Alexandria database"}, "values": {"log_moment_slope_with_log_volume": null, "hydrostatic_bulk_modulus_GPa": 133}, "ground_state": {"method": "r²SCAN", "program": "dft", "energy_above_hull_meV_per_atom": 59, "magnetic_order": "antiferromagnetic", "kind_of_order_is_decided_in_this_method": false}, "notes_on_the_results": {"notes": ["With 2% less and more volume (steps of 0.02 in ln V), and the shape and atoms relaxed, in the same magnetic order, the pressure changes by +2.79 and −2.53 GPa, which is a bulk modulus of 133 GPa. Each 1% of volume changes a by 0.34% and c by 0.31%.", "The moments are too weak for a slope, at 0.027 μB per atom. From the squeezed cell to the stretched one, the integral of the spin density's size is 0.025, 0.027 and 0.029 μB per atom.", "In this method a strain lowers the structure's energy, so it is mechanically unstable, and these results are for it with its symmetry kept.", "The remaining notes are on the crystal's structure and ground state.", "The magnetic order is undecided, since the lowest states are too close to rank with confidence. Only some starts reach its moments, and DFT often gives such a metal moments that the real one lacks, so this one's may not be real."]}, "run_times": {"this_property": ["r²SCAN relaxation in a fixed cell, 5 runs (20 atoms, 288 k-points, spin-polarised): from 30 s (2 steps) to 46 s (4 steps) on 16 vCPUs (AMD EPYC), summing to 3.1 min."]}}